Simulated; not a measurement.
{"formula": "Rb2Mn3Br8", "space_group": "R-3m", "property": "magnetic ground state among collinear orders", "method": {"name": "r²SCAN+U+rVV10 (U = 1.7 eV on Mn)", "program": "dft", "known_error": "On oxides and halides with a U in our tests, it told rightly whether a magnet has a net moment or is an antiferromagnet in 158 of 184, missed measured ordered moments by 0.3 μB on average, and gave an order to 10 of 11 that really have none. Its competing phases and elements may have used any of our builds. Put on one zero, their energies agreed within 0.13 meV per atom in nine of ten, but about one magnetic run in fifty ended in another state."}, "notes": ["The moments are spins alone, and a site's is that within a sphere whose radius is about 0.4 of its atom's shortest bond.", "A label such as Br1 counts that element's sites, in the structure's order.", "In our tests on five chlorides and bromides, the gap in r²SCAN with a U was up to 1.5 eV too narrow."], "caution": "Some of these results are doubtful; see the notes after them.", "structure": {"cell": {"a": 7.922, "c": 23.536}, "sites": [["Rb", "6c", 0, 0, 0.3379], ["Mn", "9d", 0.5, 0, 0.5], ["Br", "6c", 0, 0, 0.1005], ["Br", "18h", 0.1604, 0.8396, 0.2291]], "relaxed_in": "r²SCAN+U+rVV10 (U = 1.7 eV on Mn)", "starting_structure": "a calculated one, made by putting other elements into a structure from the Materials Project or the Crystallography Open Database and relaxing it with the learned potential PET-OMat"}, "values": {"magnetic_order": "ferromagnetic", "kind_of_order_is_decided_in_this_method": false, "net_moment_μB_per_formula_unit": 15.0, "magnetisation_T": 0.41, "site_moments_μB": {"Mn": 4.57, "Br1": 0.06, "Br2": 0.04}, "list_of_orders": [{"order": "spins opposed in none of the Mn–Mn pairs at 3.96 Å and all at 8.17 Å", "energy_meV_per_magnetic_atom": -0.1}, {"order": "parallel spins", "energy_meV_per_magnetic_atom": 0}, {"order": "spins opposed in 2/3 of the Mn–Mn pairs at 3.96 Å and 1/3 at 8.17 Å", "energy_meV_per_magnetic_atom": 0.7}, {"order": "spins opposed in 2/3 of the Mn–Mn pairs at 3.96 Å and 2/3 at 8.17 Å", "energy_meV_per_magnetic_atom": 1.4}]}, "ground_state": {"method": "r²SCAN+U+rVV10", "program": "dft", "energy_above_hull_meV_per_atom": 46}, "notes_on_the_results": {"notes": ["By their coarse meshes of k-points, the list's energies can be several meV off.", "The magnetic order is undecided, since the lowest states are too close to rank with confidence. One of them has opposed spins and no net moment, and the values are for another.", "No state is clearly lower than this one, of those found from four collinear starts. The list's distances and energies, per Mn, are from rougher runs with fewer k-points, on the structure relaxed from parallel spins. With the full k-points, and relaxed only where that promised a gain, the best other state lies 0.1 meV per Mn lower. That is so slight that parallel spins are shown by convention. The gap depends on the order: in r²SCAN+U+rVV10 and on the same k-points, another state, with opposed spins and no net moment, has a gap that is 0.17 eV wider. In the rougher runs, an opposed order at +0.7 meV per Mn has a gap in r²SCAN+U+rVV10 that is 0.30 eV wider than parallel spins'."]}}